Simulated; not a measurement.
{"formula": "P2Se5", "space_group": "P2_1/c", "property": "relaxed structure and ground state", "method": {"name": "vdW-DF3-opt2", "program": "VASP 6.6.1", "in_general": "The crystal is relaxed with density functional theory in VASP, a plane-wave PAW code, using vdW-DF3-opt2, a nonlocal van der Waals functional, with spin. DFT starts from a learned potential's guess (PET-MAD or PET-OMat) where that lies near the starting structure, and from the starting structure too where the guess goes far. A few collinear magnetic orders are tried wherever a moment survives, and the relaxation keeps the starting symmetry unless such an order lowers it. All this is at 0 K, for perfectly ordered crystals, without zero-point energy, spin–orbit coupling or a Hubbard U. VASP gives the energies, forces and stresses, and our own optimiser moves the atoms and the cell, with the stress corrected for the finite cutoff."}, "values": {"volume_Å3_per_atom": 25.34, "density_g_per_cm3": 4.28, "formation_energy_eV_per_atom": 0.02, "band_gap_eV": 0.87, "least_direct_gap_eV": 0.88, "magnetic_order": "none"}, "structure": {"cell": {"a": 6.905, "b": 20.007, "c": 5.592, "beta": 113.28}, "sites": [["P", "4e", 0.2235, 0.0452, 0.2961], ["P", "4e", 0.2305, 0.1658, 0.7449], ["Se", "4e", 0.0582, 0.6944, 0.1254], ["Se", "4e", 0.0697, 0.6073, 0.4356], ["Se", "4e", 0.2321, 0.0508, 0.7084], ["Se", "4e", 0.4867, 0.6938, 0.8545], ["Se", "4e", 0.481, 0.6056, 0.1538]], "relaxed_in": "vdW-DF3-opt2", "starting_structure": "a measured one from the Crystallography Open Database", "before_relaxation": {"space_group": "P2_1/c", "cell": {"a": 6.944, "b": 20.42, "c": 5.836, "beta": 114.15}, "sites": [["P", "4e", 0.2165, 0.0462, 0.2966], ["P", "4e", 0.2263, 0.1668, 0.6957], ["Se", "4e", 0.0584, 0.6918, 0.1571], ["Se", "4e", 0.0705, 0.6048, 0.4359], ["Se", "4e", 0.2267, 0.0569, 0.6822], ["Se", "4e", 0.495, 0.6908, 0.8925], ["Se", "4e", 0.4959, 0.6034, 0.1653]]}}, "measured": ["Measured at 295 K: a = 6.944 Å, b = 20.420 Å, c = 5.836 Å and β = 114.15° (Blachnik et al., Acta Crystallographica C, 1994; COD 2009739). The relaxed volume is 6.0% smaller. In the measured cell, the relaxed fractional coordinates put every atom within 0.28 Å of its measured place. One P atom's 3 nearest Se in the measured crystal lie at a mean of 2.25 Å, and in the relaxed one the same atoms lie at a mean of 2.31 Å. One Se atom's nearest Se in the measured crystal lies at 2.39 Å, and in the relaxed one those two lie 2.44 Å apart. Either the calculation or the measurement may be at fault, since published coordinates are often much less sure than the cell."], "notes_on_the_results": {"notes": ["Relaxed P₂Se₅: space group P2_1/c, 28 atoms in the primitive cell, 25.34 Å³ per atom, 4.28 g/cm³", "Neighbours: P1 and P2 have 3 Se at 2.29 to 2.31 Å. Se1, Se2, Se4 and Se5 have 1 P at 2.29 to 2.31 Å and 1 Se at 2.44 Å (P–Se–Se 102 to 104°). Se3 has 2 P at 2.29 and 2.31 Å (98° apart).", "The strongest bonds, judged by their lengths, form separate P₂Se₅ groups, and the shortest contact between those is P–Se at 3.31 Å.", "Formation energy: 0.020 eV per atom, from black P (space group Cmce; measured enthalpies usually start from red P or else from white P, which lies higher) and trigonal Se (space group P3_121).", "Magnetism: no moments survive from a start with parallel spins.", "Band gap (vdW-DF3-opt2): 0.87 eV, indirect, from a point near k = (0, 0.05, 0.47) to a point near k = (0.05, 0, 0.41). At their nearest, the two edges' k-points lie 0.07 Å⁻¹ apart. The least direct gap is 0.88 eV, at a point near k = (0, 0.03, 0.43). Here k is in the reciprocal axes of the conventional cell."]}, "run_times": {"this_calculation": ["VASP, vdW-DF3-opt2 single point (28 atoms, 9 k-points, spin-polarised, light settings): 83 s on 32 vCPUs (AMD EPYC).", "The learned potential PET-OMat, finite-difference Hessian to precondition DFT's relaxation, 4 runs (28 atoms): 10 to 14 s each on 4 vCPUs (AMD EPYC), summing to 45 s.", "VASP, vdW-DF3-opt2 relaxation, 4 runs (28 atoms): from 4.8 min (10 k-points, 4 steps) to 9.0 min (9 k-points, 10 steps) on 32 vCPUs, summing to 24 min.", "VASP, vdW-DF3-opt2 single point with band energies (28 atoms, 30 k-points, bands at 129 k-points): 8.7 min on 32 vCPUs (AMD EPYC).", "Together these used 18 vCPU-hours."]}}